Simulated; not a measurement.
{"formula": "K2BiInO4", "space_group": "P2/m", "property": "Bader charges", "method": {"name": "r²SCAN, with Bader's analysis of the density", "program": "our DFT code", "known_error": "In our tests on over 100 crystals, our DFT code's and VASP's mean charges of an element differed by 0.01 e in the median, and by about 0.3 e at most, in perchlorates, where our DFT code's match a calculation with all the electrons."}, "notes": ["A Bader charge is not an oxidation state: in a salt it's usually smaller, and in an alloy it also counts how the atoms share the space.", "Our own script averages the atoms' charges, and gives any maximum of the density on a bond between two like atoms of a non-metal or metalloid to those atoms.", "The values leave out spin–orbit coupling.", "The remaining notes are on the crystal's structure and ground state.", "The gap of an oxide of Zn, Cd, In or tetravalent Sn in r²SCAN is often half the real one.", "With spin–orbit coupling a gap in r²SCAN is usually too narrow, so it needn't be nearer the real one than the gap without."], "values": {"mean_charges_e": {"K": 0.82, "Bi": 1.8, "In": 1.86, "O": -1.33}, "mean_basin_volumes_Å3": {"K": 18.2, "Bi": 18.3, "In": 12.8, "O": 15.1}}, "structure": {"cell": {"a": 6.024, "b": 3.447, "c": 6.463, "beta": 107.77}, "sites": [["K", "1a", 0, 0, 0], ["K", "1e", 0.5, 0.5, 0], ["Bi", "1f", 0, 0.5, 0.5], ["In", "1g", 0.5, 0, 0.5], ["O", "2m", 0.2533, 0, 0.6961], ["O", "2n", 0.2858, 0.5, 0.3115]], "relaxed_in": "r²SCAN", "starting_structure": "a calculated one from the Alexandria database"}, "ground_state": {"method": "r²SCAN", "program": "our DFT code", "energy_above_hull_meV_per_atom": 82, "magnetic_order": "none"}, "run_times": {"this_property": ["Our DFT code, r²SCAN single point with Bader charges (8 atoms, 300 k-points): 26 s on 4 vCPUs (Intel Xeon)."]}}